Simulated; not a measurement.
{"reaction": "InCl3 + NH3 → InCl2(NH2) + HCl", "what": "Exchange of Cl in indium trichloride with NH3, in the gas", "ligands": {"NH2": "amido"}, "about": "Each species is calculated as one uncharged molecule in vacuum, in its lowest form found, whatever its form in a real solid, liquid or vapour. Molecules are chosen to fill series, and some have never been made.", "series": ["Exchange of Cl in MCl3 with NH3, in the gas", "Exchange of X in InX3 with NH3, in the gas", "Exchange of Cl in InCl3 with a co-reactant, in the gas"], "method": {"program": "The DFT code, in Gaussian basis sets, with all electrons and scalar relativity (X2C).", "structures": "Shapes, conformers and spins were searched with the learned potential OrbMol-v2. The lowest few of each spin were then relaxed in PBE0-D3(BJ), which also gave the harmonic vibrations. That used x2c-TZVPPall on C and H, and the energies' basis on other atoms.", "energies": "Single points on those structures, each with a search for lower electronic states, in x2c-TZVPPall (quadruple zeta from K on) with added diffuse functions, and with no counterpoise correction. Open shells are unrestricted, and so is a singlet where that lowers it. Each species has the spin that is lowest in ωB97M-V, which is the main method. ωB97M(2) is a double hybrid.", "CCSD(T)": "On restricted Hartree–Fock orbitals, in x2c-TZVPPall, plus MP2's change on going to x2c-QZVPPall with added diffuse functions. Hf to Hg instead have cc-pwCVTZ-PP and cc-pwCVQZ-PP, with core potentials. The valence is correlated, with any shells just under it, and the rest is frozen. It isn't extrapolated to a complete basis.", "thermal_terms": "An ideal gas at 1 bar, of rigid rotors with PBE0-D3(BJ)'s unscaled harmonic vibrations. The entropy of modes under about 100 cm⁻¹ is damped by Grimme's formula. Only one conformer counts, so entropies and free energies of floppy molecules are rough. All the methods share these terms, and the spin–orbit shift.", "charges_and_bond_orders": "Intrinsic charges and spin populations come from the DFT code's own form of intrinsic atomic orbitals, and bond orders are Wiberg–Mayer indices in similar orbitals.", "spin_orbit_coupling": "Its shift is that of self-consistent two-component PBE0, in a triple-zeta basis with spin–orbit core potentials on heavy atoms. A light degenerate radical has its first-order lowering instead, and a free F, Cl or Br atom has its hydride's shift plus that lowering (an atom's from the DFT code's built-in PBE atom)."}, "check_against_measurements": "This reaction counts as unchecked, as the check had too few cases like it. On 30 measured exchange enthalpies (nearly all the mean, per ligand, of replacing all of a centre's halides, methyls or hydrides with HF or water), ωB97M-V is off by a mean of 5 kJ/mol (11%), and passes the marks that were set beforehand.", "check_of_the_search": "Of 139 random reactions that were searched again, with 2.5 times the effort and other random starts, 0 of 263 species and 2 of 32 saddles came out over 4 kJ/mol lower. The largest fall in a barrier was 41 kJ/mol (13%). The reaction enthalpies moved by a mean of 0.1 kJ/mol (0.04%). That leaves out 1 whose repeat hadn't ended.", "products_less_reactants": {"enthalpy_at_298_K_kJ_per_mol": {"ωB97M-V": 87.3, "PBE0-D3(BJ)": 89.0, "r²SCAN-D4": 89.0, "ωB97M(2)": 85.4, "CCSD(T)": 83.0}, "agreement": "The 5 values agree on its sign. They span 6 kJ/mol, or 7% of ωB97M-V's.", "its_parts_kJ_per_mol": {"ωB97M-V electronic energy": 96.5, "spin–orbit shift": 0.0, "PBE0-D3(BJ) zero-point energy": -9.4, "heating to 298 K": 0.2}, "PBE0-D3(BJ)_entropy_at_298_K_J_per_mol_K": 12, "ωB97M-V_Gibbs_energy_at_1_bar_kJ_per_mol": {"298 K": 84, "500 K": 81, "700 K": 76}, "D3(BJ)_dispersion's_part_of_PBE0's_value_kJ_per_mol": 0.0}, "barrier": {"path": "One step, in the reactant's spin, in which one molecule of the co-reactant binds to the centre, and passes a hydrogen to the leaving ligand's donor atom. No other mechanism was searched, and one may be faster. Any complex of the two reactants isn't calculated here. Where a Lewis acid meets a base such as NH3 or H2O, the barrier from their complex can be higher by 100 kJ/mol or more.", "no_result": "In 48 tries the learned potential OrbMol-v2 found no saddle point that joins these reactants and products. That doesn't show that there is none."}, "species": [{"species": "InCl3", "name": "indium trichloride", "formula": "Cl3In", "spin": "singlet", "starts_relaxed": {"by the learned potential": 16, "by DFT, until clearly higher": 3}, "in_PBE0-D3(BJ)": {"bonds_to_the_centre": [{"ligand": "Cl", "count": 3, "distances_Å": {"In–Cl": 2.294}, "bond_order": 0.93, "relaxed_force_constant_N_per_m": 232, "ligand's_intrinsic_charge_e": -0.34}], "angles_degrees": {"Cl–In–Cl": [120]}, "centre's_charge_e": {"intrinsic": 1.03, "Bader": 1.63}, "dipole_moment_D": 0.0, "highest_filled_level_eV": -9.47, "orbital_gap_eV": 6.54, "zero_point_energy_kJ_per_mol": 8.5, "entropy_at_298_K_J_per_mol_K": 336, "strongest_harmonic_infrared_bands_[cm⁻¹,km/mol]": [[100, 13], [396, 140]], "atoms_Å": "In 0.000 0.000 0.000; Cl 0.502 -2.234 0.143; Cl -2.055 0.668 -0.773; Cl 1.552 1.567 0.632"}}, {"species": "NH3", "name": "ammonia", "formula": "H3N", "smiles": "N", "spin": "singlet"}, {"species": "InCl2(NH2)", "name": "amidodichloroindium", "formula": "H2Cl2InN", "spin": "singlet", "starts_relaxed": {"by the learned potential": 24, "by DFT, until clearly higher": 3}, "in_PBE0-D3(BJ)": {"bonds_to_the_centre": [{"ligand": "Cl", "count": 2, "distances_Å": {"In–Cl": 2.31}, "bond_order": 0.9, "relaxed_force_constant_N_per_m": 216, "ligand's_intrinsic_charge_e": -0.37}, {"ligand": "NH2", "count": 1, "distances_Å": {"In–N": 2.002}, "bond_order": 0.95, "relaxed_force_constant_N_per_m": 258, "ligand's_intrinsic_charge_e": -0.33}], "angles_degrees": {"Cl–In–Cl": [117], "Cl–In–N": [121]}, "centre's_charge_e": {"intrinsic": 1.07, "Bader": 1.62}, "dipole_moment_D": 2.83, "highest_filled_level_eV": -8.13, "orbital_gap_eV": 5.95, "zero_point_energy_kJ_per_mol": 71.8, "entropy_at_298_K_J_per_mol_K": 354, "strongest_harmonic_infrared_bands_[cm⁻¹,km/mol]": [[382, 78], [446, 128], [634, 38], [809, 34], [3673, 29]], "atoms_Å": "In 0.000 0.000 0.000; Cl 0.359 -2.025 -1.051; Cl 1.663 1.591 -0.189; N -1.755 0.426 0.864; H -1.732 1.148 1.571; H -2.277 -0.366 1.209"}}, {"species": "HCl", "name": "hydrogen chloride", "formula": "HCl", "smiles": "Cl", "spin": "singlet"}], "run_times": ["search over shapes, conformers and spins, with the learned potential OrbMol-v2, 4 runs (2 to 6 atoms): 9 to 25 s each on 4 vCPUs (AMD EPYC).", "PBE0-D3(BJ) relaxations and vibrations, in the DFT code, 4 runs (2 to 6 atoms): 4 to 189 s each on 4 vCPUs (AMD EPYC).", "single points in four functionals, with PBE0's charges and bond orders, in the DFT code, 4 runs (2 to 6 atoms): 8 to 61 s each on 4 vCPUs (AMD EPYC).", "PBE0 single points without and with spin–orbit coupling, in the DFT code, 4 runs (2 to 6 atoms): 3 to 10 s each on 4 vCPUs (AMD EPYC).", "CCSD(T) in a triple-zeta basis, and MP2 in a quadruple-zeta one, in the DFT code, 2 runs (4 to 6 atoms): 11 to 21 s each on 8 vCPUs (AMD EPYC).", "CCSD(T) in a triple-zeta basis, and MP2 in a quadruple-zeta one, in the DFT code, 2 runs (2 to 4 atoms): 3 s each on 4 vCPUs (AMD EPYC).", "search for the saddle point, with the learned potential OrbMol-v2 (8 atoms): 183 s on 4 vCPUs (AMD EPYC)."]}